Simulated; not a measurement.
{"formula": "VNi9Zn2", "space_group": "P4/mmm", "property": "magnetic moments under pressure", "method": {"name": "r²SCAN, from cells of slightly less and more volume with the shape and atoms relaxed, at 0 K", "program": "dft", "known_error": "In our tests of r²SCAN on three strongly magnetic metals, the net moment's fall with pressure was within 12% of the measured one in two of them, but three times too small in YFe₂, and in 29 crystals whose d ln m/d ln V was 1 or more, another meta-GGA found no magnetic order in half, and typically differed by a factor of two in the rest."}, "notes": ["The remaining notes are on the crystal's structure and ground state.", "r²SCAN can give a metal moments that are too large, or that the real one lacks, and can choose the wrong order."], "caution": "The crystal's structure or ground state is in some doubt; see the notes after the results.", "structure": {"cell": {"a": 3.525, "c": 10.564}, "sites": [["V", "1a", 0, 0, 0], ["Ni", "1c", 0.5, 0.5, 0], ["Ni", "2e", 0, 0.5, 0.5], ["Ni", "2h", 0.5, 0.5, 0.3322], ["Ni", "4i", 0, 0.5, 0.1624], ["Zn", "2g", 0, 0, 0.3332]], "relaxed_in": "r²SCAN", "starting_structure": "a calculated one, made by putting other elements into a structure from the Materials Project or the Crystallography Open Database and relaxing it with the learned potential PET-OMat"}, "values": {"log_moment_slope_with_log_volume": 1.36, "hydrostatic_bulk_modulus_GPa": 207}, "ground_state": {"method": "r²SCAN", "program": "dft", "energy_above_hull_meV_per_atom": 6, "magnetic_order": "ferromagnetic", "kind_of_order_is_decided_in_this_method": false}, "notes_on_the_results": {"notes": ["With 2% less and more volume (steps of 0.02 in ln V), and the shape and atoms relaxed, in the same magnetic order, the pressure changes by +4.35 and −3.95 GPa, which is a bulk modulus of 207 GPa. Each 1% of volume changes a by 0.33% and c by 0.34%.", "The integral of the spin density's size, which is 0.32 μB per atom, changes by −2.62% when squeezed and by +2.81% when stretched, so d ln m/d ln V is 1.36. The net moment changes by −0.019 and +0.017 μB per formula unit.", "The remaining notes are on the crystal's structure and ground state.", "The magnetic order is undecided, since the lowest states are too close to rank with confidence."]}, "run_times": {"this_property": ["r²SCAN relaxation in a fixed cell, 7 runs (12 atoms, 726 k-points, spin-polarised): from 19 s (1 step) to 56 s (4 steps) on 16 vCPUs (Intel Xeon), summing to 4.6 min."]}}